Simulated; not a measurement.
{"formula": "CoCr2Se4", "space_group": "C2/m", "property": "surface energy and band edges", "of": {"face": "(1 0 0)", "termination": "half a plane of Co, with Se at 1.41 Å beneath it as cut"}, "method": {"name": "r²SCAN on a slab", "program": "dft", "known_error": "Magnets with a gap are untested, and on ten faces of other crystals ionisation energies were on average 0.8 eV too low in r²SCAN and 0.4 eV off in HSE06, and up to 1.7 and 1.1 too low."}, "notes": ["The slab was started in the crystal's magnetic order, and no other was tried at the face.", "The moments are sizes, for each element's outermost atoms, however deep those lie. Each is within a sphere whose radius is about 0.4 of its atom's shortest bond, so a change in that bond at the face changes the value by that alone.", "The cut leaves half of one plane on each side, and a face that ends in a whole plane can have very different values.", "The cut breaks 13.1 Co–Se (2.52 to 2.60 Å) bonds per nm², for the two new faces together.", "The slab's atoms weren't shaken in DFT, so any distortion that orders the orbitals at the face may have been missed. In our tests with a U on six faces whose ions have a choice of orbitals, shaking lowered two surface energies, by 12 and 23%.", "The slab is bare and stoichiometric. A learned potential (PET-OMat) chose its cut and starting positions, from which r²SCAN relaxed it, with its middle held. A reconstruction may have been missed.", "The remaining notes are on the crystal's structure and ground state.", "A real form can lie above another if it is made at high pressure or temperature. DFT can also misrank two forms, as r²SCAN puts rutile above anatase, and hcp Co above bcc.", "r²SCAN's large moments can open a gap in a chalcogenide or pnictide of Fe, Co or Ni that is really a metal, as FeSe is, though a real gap may also be over twice as wide.", "r²SCAN can choose the wrong magnetic order, or give one to a crystal that really has none."], "caution": "The crystal's structure or ground state is in some doubt; see the notes after the results.", "structure": {"cell": {"a": 13.138, "b": 3.648, "c": 6.287, "beta": 118.1}, "sites": [["Co", "2a", 0, 0, 0], ["Cr", "4i", 0.2563, 0, 0.2748], ["Se", "4i", 0.1212, 0, 0.4528], ["Se", "4i", 0.3663, 0, 0.0283]], "relaxed_in": "r²SCAN", "starting_structure": "a calculated one from the Materials Project", "slab": {"atoms": 84, "thickness_A": 17.4, "surface_cell": {"a": 7.3, "b": 12.57, "gamma": 90.0}}}, "values": {"surface_energy_J_per_m2": 0.53, "ionisation_energy_eV": 4.37, "electron_affinity_eV": 3.94, "gap_at_face_eV": 0.43, "tensile_surface_stress_averaged_over_directions_N_per_m": 0.0, "outer_atoms_move_out_from_slab_middle_A": {"Co": -0.46}, "moment_within_spheres_of_topmost_atoms_μB": {"Co": 2.19, "Cr": 2.79}, "their_moment_within_spheres_in_the_crystal_μB": {"Co": 2.34, "Cr": 2.81}}, "ground_state": {"method": "r²SCAN", "program": "dft", "energy_above_hull_meV_per_atom": 35, "magnetic_order": "antiferromagnetic"}, "notes_on_the_results": {"notes": ["A calculation of the band edges in HSE06 failed.", "Another cut of this face gives 0.73 J/m².", "The remaining notes are on the crystal's structure and ground state.", "The crystal lies 35 meV per atom above another structure of this formula, one from our own calculations in space group Fd-3m."]}, "run_times": {"this_property": ["The learned potential PET-OMat, first guess at the structure, which DFT may not use (14 atoms): 9 s on 4 vCPUs (Intel Xeon).", "The learned potential PET-OMat, screening and relaxations of candidate slabs, 3 runs (at most 96 atoms): from 54 s (1 face) to 4.4 min (15 faces) on 16 vCPUs, summing to 6.6 min.", "r²SCAN relaxation in a fixed cell, 8 runs (spin-polarised, cell with vacuum): from 39 s (28 atoms, 14 k-points, 6 steps) to 2.9 min (84 atoms, 8 k-points, 5 steps) on 16 vCPUs (AMD EPYC), summing to 11 min.", "r²SCAN single point, 16 runs (spin-polarised): from 14 s (28 atoms, 10 k-points, cell with vacuum) to 1.9 min (84 atoms, 12 k-points, cell with vacuum) on 16 vCPUs (AMD EPYC), summing to 12 min.", "r²SCAN single point with band energies, 5 runs (spin-polarised): from 12 s (14 atoms, 100 k-points, bands at 1 k-point) to 5.5 min (70 atoms, 15 k-points, bands at 17 k-points, cell with vacuum) on 16 vCPUs (AMD EPYC), summing to 14 min.", "r²SCAN single point with band energies (14 atoms, 36 k-points, bands at 1 k-point, spin-polarised): 17 s on 4 vCPUs (AMD EPYC).", "HSE06 single point with band energies (14 atoms, 36 k-points, bands at 5 k-points, spin-polarised): 85 s on 16 vCPUs (AMD EPYC).", "HSE06 single point, 2 runs (28 atoms, 10 k-points, spin-polarised, cell with vacuum): 76 to 92 min each on 16 vCPUs (AMD EPYC).", "HSE06 single point (42 atoms, 6 k-points, spin-polarised, cell with vacuum): 2.6 h on 32 vCPUs (AMD EPYC).", "HSE06 single point, with its SCF unconverged (28 atoms, 10 k-points, spin-polarised, cell with vacuum): 7.8 min on 16 vCPUs (AMD EPYC).", "HSE06 single point, with its SCF unconverged (42 atoms, 6 k-points, spin-polarised, cell with vacuum): 8.8 min on 32 vCPUs (AMD EPYC).", "HSE06 single point, unfinished (56 atoms, 6 k-points, spin-polarised, cell with vacuum): 5.0 h on 32 vCPUs (AMD EPYC).", "Together these used 308 vCPU-hours.", "These runs were for 4 cuts of its faces together."]}}